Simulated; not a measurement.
{"formula": "HgIn4SnS8", "space_group": "R3m", "property": "Bader charges", "method": {"name": "r²SCAN, with Bader's analysis of the density", "program": "our DFT code", "known_error": "In our tests on over 100 crystals, our DFT code's and VASP's mean charges of an element differed by 0.01 e in the median, and by about 0.3 e at most, in perchlorates, where our DFT code's match a calculation with all the electrons."}, "notes": ["Sites are numbered by element in the order of the structure's list, and are given only where an element's atoms differ by 0.05 e or more.", "A Bader charge is not an oxidation state: in a salt it's usually smaller, and in an alloy it also counts how the atoms share the space.", "Our own script averages the atoms' charges, and gives any maximum of the density on a bond between two like atoms of a non-metal or metalloid to those atoms.", "Electrons between the atoms, as in an electride, count as an atom's unless the density has a maximum there.", "The values leave out spin–orbit coupling."], "structure": {"cell": {"a": 7.857, "c": 19.027}, "sites": [["Hg", "3a", 0, 0, 0], ["In", "3a", 0, 0, 0.239], ["In", "9b", 0.1696, 0.8304, 0.4527], ["Sn", "3a", 0, 0, 0.6213], ["S", "3a", 0, 0, 0.3762], ["S", "3a", 0, 0, 0.8619], ["S", "9b", 0.1567, 0.8433, 0.7109], ["S", "9b", 0.1728, 0.8272, 0.194]], "relaxed_in": "r²SCAN", "starting_structure": "a calculated one from the Alexandria database"}, "values": {"mean_charges_e": {"Hg": 0.62, "In": 1.42, "Sn": 1.17, "S": -0.93}, "charges_of_unlike_sites_e": {"In1": 1.33, "In2": 1.45, "S1": -0.98, "S2": -0.91, "S3": -0.89, "S4": -0.97}, "mean_basin_volumes_Å3": {"Hg": 26.1, "In": 16.9, "Sn": 19.9, "S": 28.2}}, "ground_state": {"method": "r²SCAN", "program": "our DFT code", "energy_above_hull_meV_per_atom": 73, "magnetic_order": "none"}, "run_times": {"this_property": ["Our DFT code, r²SCAN single point with Bader charges (14 atoms, 7×7×7 k-mesh): 23 s on 16 vCPUs (Intel Xeon)."]}}